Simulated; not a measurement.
{"material": "amorphous B₁O₀.₃₃N₀.₇₈ on GaN", "family": "amorphous insulators on GaN and silicon carbide", "design": {"channel": "GaN", "host": "B", "guest": null, "share": 0.1, "nitrogen": 0.7}, "what": "one periodic stack of amorphous B₁O₀.₃₃N₀.₇₈ and GaN(0001), with two interfaces", "formula": "Ga120B75H18N183O27", "method": "Quenched from the melt with the learned potential PET-MAD, and partly relaxed in r²SCAN with the channel's inner planes held. The barriers use this stack's line-up, HSE06 edges for the channel, and dielectric-dependent PBE0 edges for the vibrating glass. The channel is two mirrored halves, whose backs are capped with hydrogen and face each other across a gap.", "check_against_measurements": {"summary": "Barriers for holes were compared with 18 photoemission values from three groups, mostly of simple oxides on GaN. A change of insulator within one group's values was 0.63 eV off, against 1.03 eV for predicting no change, but among the metal oxides alone it was hardly better than predicting no change. Barriers for electrons failed the same check (1.6 eV off, no better than no change), and oxynitrides, the interface's own dipole and the other properties are unchecked.", "properties": {"barrier for holes": {"bar": "missed, with an error in a change of 0.63 eV, where 0.5 was allowed and predicting no change gives 1.03", "least_change_taken_as_resolved": "0.65 eV"}}, "failed": {"barrier for electrons": "an error in a change of 1.63 eV, against a bar of 0.50 and 1.60 for predicting no change"}}, "known_limit": "Against 12 measured cases on GaN and SiC, ten of this method's conduction edges were within about 0.8 eV, as often high as low. MgO's was about 3 eV too low, and that of an oxide of Al and Ti 1.5 eV too high. So a change in the barrier for electrons between insulators was no better than predicting none.", "caveats": ["By our own rule, a cell is partly crystallised if its cations' strongest Bragg peak is over half a perfect crystal's. Glassy ones have 0.15 to 0.4 of it, and some lie between.", "The hybrid's gaps of these glasses can miss those of real films by about 2 eV either way. Silica's is 9.9 eV against a measured 8.9 (Afanas'ev and Stesmans, 2000), and MgO's barriers on GaN are 2.3 eV for holes and 0.1 for electrons, against a measured 1.2 and 2.8 (Supardan and colleagues, 2019)."], "quench_ps": 13.8, "partly_crystallised": false, "strongest_bragg_peak_of_the_cations": 0.126, "barriers_ev": {"electrons": null, "holes": null}, "r2scan_gap_at_one_k_point_ev": 0.044, "largest_force_left_ev_angstrom": 0.414, "structure_from_learned_potential": {"lattice_angstrom": [[9.567, 5.524, 0.0], [-9.567, 5.524, 0.0], [0.0, 0.0, 49.149]], "sites_fractional": [["Ga", 0.9868, 0.4773, 0.5696], ["Ga", 0.1685, 0.818, 0.5719], ["Ga", 0.9991, 0.9811, 0.5745], ["Ga", 0.1721, 0.3182, 0.5651], ["Ga", 0.3201, 0.6497, 0.5694], ["Ga", 0.3551, 0.15, 0.576], ["Ga", 0.5078, 0.4934, 0.5657], ["Ga", 0.6668, 0.8307, 0.5641], ["Ga", 0.5002, 0.9889, 0.5683], ["Ga", 0.6876, 0.3263, 0.571], ["Ga", 0.832, 0.6559, 0.5693], ["Ga", 0.8323, 0.1767, 0.5704], ["N", 0.1547, 0.6489, 0.5566], ["N", 0.3319, 0.9864, 0.5575], ["N", 0.1757, 0.151, 0.5627], ["N", 0.3374, 0.4895, 0.5584], ["N", 0.4927, 0.8168, 0.5576], ["N", 0.5105, 0.3261, 0.5609], ["N", 0.6663, 0.6642, 0.5558], ["N", 0.8368, 0.002, 0.5608], ["N", 0.662, 0.1547, 0.5552], ["N", 0.8335, 0.4965, 0.5555], ["N", 0.0025, 0.8232, 0.5582], ["N", 0.0109, 0.3237, 0.5564], ["Ga", 0.1639, 0.6654, 0.5175], ["Ga", 0.3323, 0.9981, 0.518], ["Ga", 0.1677, 0.1619, 0.5185], ["Ga", 0.3339, 0.5003, 0.5167], ["Ga", 0.498, 0.8321, 0.5169], ["Ga", 0.5012, 0.3298, 0.5183], ["Ga", 0.6678, 0.6662, 0.5159], ["Ga", 0.8361, 0.0028, 0.5181], ["Ga", 0.6661, 0.1659, 0.5166], ["Ga", 0.8335, 0.4999, 0.5168], ["Ga", 0.0012, 0.8318, 0.5184], ["Ga", 0.0005, 0.3333, 0.5166], ["N", 0.0, 0.5, 0.505], ["N", 0.1667, 0.8333, 0.505], ["N", 0.0, 0.0, 0.505], ["N", 0.1667, 0.3333, 0.505], ["N", 0.3333, 0.6667, 0.505], ["N", 0.3333, 0.1667, 0.505], ["N", 0.5, 0.5, 0.505], ["N", 0.6667, 0.8333, 0.505], ["N", 0.5, 0.0, 0.505], ["N", 0.6667, 0.3333, 0.505], ["N", 0.8333, 0.6667, 0.505], ["N", 0.8333, 0.1667, 0.505], ["Ga", 0.0, 0.5, 0.4652], ["Ga", 0.1667, 0.8333, 0.4652], ["Ga", 0.0, 0.0, 0.4652], ["Ga", 0.1667, 0.3333, 0.4652], ["Ga", 0.3333, 0.6667, 0.4652], ["Ga", 0.3333, 0.1667, 0.4652], ["Ga", 0.5, 0.5, 0.4652], ["Ga", 0.6667, 0.8333, 0.4652], ["Ga", 0.5, 0.0, 0.4652], ["Ga", 0.6667, 0.3333, 0.4652], ["Ga", 0.8333, 0.6667, 0.4652], ["Ga", 0.8333, 0.1667, 0.4652], ["N", 0.1667, 0.6667, 0.4522], ["N", 0.3333, 1.0, 0.4522], ["N", 0.1667, 0.1667, 0.4522], ["N", 0.3333, 0.5, 0.4522], ["N", 0.5, 0.8333, 0.4522], ["N", 0.5, 0.3333, 0.4522], ["N", 0.6667, 0.6667, 0.4522], ["N", 0.8333, 1.0, 0.4522], ["N", 0.6667, 0.1667, 0.4522], ["N", 0.8333, 0.5, 0.4522], ["N", 0.0, 0.8333, 0.4522], ["N", 1.0, 0.3333, 0.4522], ["Ga", 0.1667, 0.6667, 0.4123], ["Ga", 0.3333, 1.0, 0.4123], ["Ga", 0.1667, 0.1667, 0.4123], ["Ga", 0.3333, 0.5, 0.4123], ["Ga", 0.5, 0.8333, 0.4123], ["Ga", 0.5, 0.3333, 0.4123], ["Ga", 0.6667, 0.6667, 0.4123], ["Ga", 0.8333, 1.0, 0.4123], ["Ga", 0.6667, 0.1667, 0.4123], ["Ga", 0.8333, 0.5, 0.4123], ["Ga", 0.0, 0.8333, 0.4123], ["Ga", 1.0, 0.3333, 0.4123], ["N", 0.0, 0.5, 0.3993], ["N", 0.1667, 0.8333, 0.3993], ["N", 0.0, 0.0, 0.3993], ["N", 0.1667, 0.3333, 0.3993], ["N", 0.3333, 0.6667, 0.3993], ["N", 0.3333, 0.1667, 0.3993], ["N", 0.5, 0.5, 0.3993], ["N", 0.6667, 0.8333, 0.3993], ["N", 0.5, 0.0, 0.3993], ["N", 0.6667, 0.3333, 0.3993], ["N", 0.8333, 0.6667, 0.3993], ["N", 0.8333, 0.1667, 0.3993], ["Ga", 0.0, 0.5, 0.3595], ["Ga", 0.1667, 0.8333, 0.3595], ["Ga", 0.0, 0.0, 0.3595], ["Ga", 0.1667, 0.3333, 0.3595], ["Ga", 0.3333, 0.6667, 0.3595], ["Ga", 0.3333, 0.1667, 0.3595], ["Ga", 0.5, 0.5, 0.3595], ["Ga", 0.6667, 0.8333, 0.3595], ["Ga", 0.5, 0.0, 0.3595], ["Ga", 0.6667, 0.3333, 0.3595], ["Ga", 0.8333, 0.6667, 0.3595], ["Ga", 0.8333, 0.1667, 0.3595], ["N", 0.1667, 0.6667, 0.3465], ["N", 0.3333, 1.0, 0.3465], ["N", 0.1667, 0.1667, 0.3465], ["N", 0.3333, 0.5, 0.3465], ["N", 0.5, 0.8333, 0.3465], ["N", 0.5, 0.3333, 0.3465], ["N", 0.6667, 0.6667, 0.3465], ["N", 0.8333, 1.0, 0.3465], ["N", 0.6667, 0.1667, 0.3465], ["N", 0.8333, 0.5, 0.3465], ["N", 0.0, 0.8333, 0.3465], ["N", 1.0, 0.3333, 0.3465], ["H", 0.3333, 1.0, 0.3257], ["H", 0.1667, 0.1667, 0.3257], ["H", 0.3333, 0.5, 0.3257], ["H", 0.5, 0.8333, 0.3257], ["H", 0.6667, 0.6667, 0.3257], ["H", 0.6667, 0.1667, 0.3257], ["H", 0.8333, 0.5, 0.3257], ["H", 0.0, 0.8333, 0.3257], ["H", 1.0, 0.3333, 0.3257], ["Ga", 0.9962, 0.4945, 0.0084], ["Ga", 0.1781, 0.8255, 0.0008], ["Ga", 0.003, 0.0004, 0.0061], ["Ga", 0.1773, 0.3385, 0.9989], ["Ga", 0.3263, 0.674, 0.0005], ["Ga", 0.3437, 0.1688, 0.9999], ["Ga", 0.4954, 0.5154, 0.9973], ["Ga", 0.6612, 0.8342, 0.0008], ["Ga", 0.501, 0.0021, 0.0025], ["Ga", 0.6696, 0.342, 0.9953], ["Ga", 0.8326, 0.6682, 0.0023], ["Ga", 0.8299, 0.1634, 0.9961], ["N", 0.1586, 0.6588, 0.0173], ["N", 0.332, 0.9979, 0.0145], ["N", 0.172, 0.168, 0.0119], ["N", 0.3296, 0.5078, 0.0139], ["N", 0.4965, 0.8329, 0.0145], ["N", 0.504, 0.3463, 0.0106], ["N", 0.6667, 0.6711, 0.0129], ["N", 0.8339, 0.9992, 0.0126], ["N", 0.672, 0.1765, 0.0122], ["N", 0.8311, 0.4992, 0.0139], ["N", 0.0085, 0.8341, 0.0118], ["N", 0.0002, 0.3264, 0.0104], ["Ga", 0.1676, 0.667, 0.0556], ["Ga", 0.3335, 0.0, 0.0536], ["Ga", 0.1696, 0.1686, 0.0531], ["Ga", 0.3336, 0.5016, 0.0529], ["Ga", 0.4991, 0.833, 0.0536], ["Ga", 0.5021, 0.3365, 0.0514], ["Ga", 0.665, 0.6665, 0.0528], ["Ga", 0.8315, 0.9999, 0.0532], ["Ga", 0.6682, 0.1697, 0.0519], ["Ga", 0.8304, 0.4984, 0.0538], ["Ga", 0.0017, 0.8323, 0.0534], ["Ga", 1.0, 0.3296, 0.0529], ["N", 0.0, 0.5, 0.0659], ["N", 0.1667, 0.8333, 0.0659], ["N", 0.0, 0.0, 0.0659], ["N", 0.1667, 0.3333, 0.0659], ["N", 0.3333, 0.6667, 0.0659], ["N", 0.3333, 0.1667, 0.0659], ["N", 0.5, 0.5, 0.0659], ["N", 0.6667, 0.8333, 0.0659], ["N", 0.5, 0.0, 0.0659], ["N", 0.6667, 0.3333, 0.0659], ["N", 0.8333, 0.6667, 0.0659], ["N", 0.8333, 0.1667, 0.0659], ["Ga", 0.0, 0.5, 0.1057], ["Ga", 0.1667, 0.8333, 0.1057], ["Ga", 0.0, 0.0, 0.1057], ["Ga", 0.1667, 0.3333, 0.1057], ["Ga", 0.3333, 0.6667, 0.1057], ["Ga", 0.3333, 0.1667, 0.1057], ["Ga", 0.5, 0.5, 0.1057], ["Ga", 0.6667, 0.8333, 0.1057], ["Ga", 0.5, 0.0, 0.1057], ["Ga", 0.6667, 0.3333, 0.1057], ["Ga", 0.8333, 0.6667, 0.1057], ["Ga", 0.8333, 0.1667, 0.1057], ["N", 0.1667, 0.6667, 0.1187], ["N", 0.3333, 1.0, 0.1187], ["N", 0.1667, 0.1667, 0.1187], ["N", 0.3333, 0.5, 0.1187], ["N", 0.5, 0.8333, 0.1187], ["N", 0.5, 0.3333, 0.1187], ["N", 0.6667, 0.6667, 0.1187], ["N", 0.8333, 1.0, 0.1187], ["N", 0.6667, 0.1667, 0.1187], ["N", 0.8333, 0.5, 0.1187], ["N", 0.0, 0.8333, 0.1187], ["N", 1.0, 0.3333, 0.1187], ["Ga", 0.1667, 0.6667, 0.1585], ["Ga", 0.3333, 1.0, 0.1585], ["Ga", 0.1667, 0.1667, 0.1585], ["Ga", 0.3333, 0.5, 0.1585], ["Ga", 0.5, 0.8333, 0.1585], ["Ga", 0.5, 0.3333, 0.1585], ["Ga", 0.6667, 0.6667, 0.1585], ["Ga", 0.8333, 1.0, 0.1585], ["Ga", 0.6667, 0.1667, 0.1585], ["Ga", 0.8333, 0.5, 0.1585], ["Ga", 0.0, 0.8333, 0.1585], ["Ga", 1.0, 0.3333, 0.1585], ["N", 0.0, 0.5, 0.1716], ["N", 0.1667, 0.8333, 0.1716], ["N", 0.0, 0.0, 0.1716], ["N", 0.1667, 0.3333, 0.1716], ["N", 0.3333, 0.6667, 0.1716], ["N", 0.3333, 0.1667, 0.1716], ["N", 0.5, 0.5, 0.1716], ["N", 0.6667, 0.8333, 0.1716], ["N", 0.5, 0.0, 0.1716], ["N", 0.6667, 0.3333, 0.1716], ["N", 0.8333, 0.6667, 0.1716], ["N", 0.8333, 0.1667, 0.1716], ["Ga", 0.0, 0.5, 0.2114], ["Ga", 0.1667, 0.8333, 0.2114], ["Ga", 0.0, 0.0, 0.2114], ["Ga", 0.1667, 0.3333, 0.2114], ["Ga", 0.3333, 0.6667, 0.2114], ["Ga", 0.3333, 0.1667, 0.2114], ["Ga", 0.5, 0.5, 0.2114], ["Ga", 0.6667, 0.8333, 0.2114], ["Ga", 0.5, 0.0, 0.2114], ["Ga", 0.6667, 0.3333, 0.2114], ["Ga", 0.8333, 0.6667, 0.2114], ["Ga", 0.8333, 0.1667, 0.2114], ["N", 0.1667, 0.6667, 0.2244], ["N", 0.3333, 1.0, 0.2244], ["N", 0.1667, 0.1667, 0.2244], ["N", 0.3333, 0.5, 0.2244], ["N", 0.5, 0.8333, 0.2244], ["N", 0.5, 0.3333, 0.2244], ["N", 0.6667, 0.6667, 0.2244], ["N", 0.8333, 1.0, 0.2244], ["N", 0.6667, 0.1667, 0.2244], ["N", 0.8333, 0.5, 0.2244], ["N", 0.0, 0.8333, 0.2244], ["N", 1.0, 0.3333, 0.2244], ["H", 0.3333, 1.0, 0.2451], ["H", 0.1667, 0.1667, 0.2451], ["H", 0.3333, 0.5, 0.2451], ["H", 0.5, 0.8333, 0.2451], ["H", 0.6667, 0.6667, 0.2451], ["H", 0.6667, 0.1667, 0.2451], ["H", 0.8333, 0.5, 0.2451], ["H", 0.0, 0.8333, 0.2451], ["H", 1.0, 0.3333, 0.2451], ["N", 0.3984, 0.4206, 0.7221], ["O", 0.9789, 0.5862, 0.8883], ["N", 0.7727, 0.9877, 0.8164], ["B", 0.7316, 0.5939, 0.6325], ["N", 0.9671, 0.2846, 0.6647], ["B", 0.9121, 0.1368, 0.6609], ["O", 0.1457, 0.1441, 0.8059], ["B", 0.2802, 0.0919, 0.9457], ["N", 0.723, 0.3993, 0.9567], ["B", 0.52, 0.7129, 0.9495], ["B", 0.4782, 0.8639, 0.6543], ["O", 0.6467, 0.5827, 0.73], ["N", 0.7158, 0.7489, 0.8316], ["B", 0.8107, 0.7455, 0.6741], ["O", 0.225, 0.8155, 0.6075], ["B", 0.0379, 0.0194, 0.8598], ["N", 0.1975, 0.7613, 0.9184], ["N", 0.4254, 0.3369, 0.6359], ["O", 0.1793, 0.5246, 0.6576], ["O", 0.0691, 0.4182, 0.7875], ["N", 0.6276, 0.0279, 0.7843], ["B", 0.5935, 0.699, 0.812], ["O", 0.5481, 0.0027, 0.6041], ["N", 0.124, 0.9852, 0.843], ["N", 0.1299, 0.2687, 0.7264], ["N", 0.8397, 0.6132, 0.851], ["N", 0.4809, 0.6701, 0.7284], ["N", 0.3869, 0.1486, 0.9634], ["N", 0.7154, 0.2239, 0.6844], ["B", 0.2086, 0.4885, 0.7951], ["B", 0.6497, 0.9391, 0.8013], ["N", 0.0682, 0.6277, 0.7099], ["B", 0.4904, 0.0128, 0.7871], ["B", 0.3422, 0.6464, 0.7223], ["N", 0.8051, 0.3046, 0.782], ["B", 0.872, 0.0983, 0.8343], ["B", 0.4426, 0.0716, 0.6711], ["N", 0.5402, 0.7901, 0.8043], ["O", 0.6134, 0.8375, 0.9633], ["B", 0.5175, 0.2813, 0.7873], ["B", 0.0528, 0.6685, 0.9148], ["N", 0.5625, 0.1765, 0.9276], ["N", 0.7795, 0.7282, 0.6453], ["B", 0.2372, 0.7588, 0.9452], ["N", 0.0996, 0.0271, 0.7398], ["O", 0.3007, 0.4819, 0.9234], ["B", 0.9943, 0.2604, 0.7218], ["N", 0.4596, 0.578, 0.9624], ["N", 0.4225, 0.1312, 0.6132], ["B", 0.1027, 0.9025, 0.7509], ["N", 0.3749, 0.8815, 0.7956], ["N", 0.9128, 0.0075, 0.8492], ["N", 0.687, 0.4681, 0.649], ["B", 0.832, 0.5464, 0.9535], ["B", 0.6915, 0.4903, 0.723], ["N", 0.0929, 0.4439, 0.8533], ["B", 0.1634, 0.0367, 0.816], ["B", 0.0019, 0.0947, 0.9035], ["B", 0.803, 0.0829, 0.9324], ["B", 0.2993, 0.8801, 0.8999], ["B", 0.8496, 0.7822, 0.6196], ["B", 0.3972, 0.7603, 0.7993], ["N", 0.5546, 0.5666, 0.7991], ["B", 0.1464, 0.1839, 0.6495], ["O", 0.8385, 0.327, 0.5928], ["B", 0.9346, 0.6133, 0.7077], ["O", 0.2359, 0.3506, 0.9637], ["N", 0.3501, 0.9731, 0.6892], ["O", 0.28, 0.6315, 0.7976], ["O", 0.8406, 0.6582, 0.9657], ["B", 0.1653, 0.0058, 0.9007], ["N", 0.8623, 0.6529, 0.684], ["B", 0.3518, 0.4105, 0.6448], ["B", 0.2793, 0.9039, 0.8116], ["O", 0.8283, 0.53, 0.7266], ["B", 0.9523, 0.3539, 0.8505], ["B", 0.496, 0.0595, 0.6215], ["O", 0.2537, 0.6134, 0.6043], ["N", 0.4444, 0.9339, 0.9019], ["N", 0.5186, 0.0125, 0.965], ["B", 0.6782, 0.1767, 0.7838], ["B", 0.4894, 0.1086, 0.9527], ["B", 0.6771, 0.3138, 0.9319], ["B", 0.0508, 0.1203, 0.7337], ["N", 0.7823, 0.646, 0.6051], ["N", 0.3775, 0.7913, 0.7189], ["N", 0.6504, 0.4154, 0.7844], ["B", 0.67, 0.5515, 0.7889], ["N", 0.9657, 0.3618, 0.7111], ["B", 0.8826, 0.4968, 0.9093], ["B", 0.6743, 0.1056, 0.6673], ["B", 0.7751, 0.6736, 0.8418], ["N", 0.2559, 0.7539, 0.971], ["N", 0.6446, 0.939, 0.7271], ["B", 0.9528, 0.4242, 0.7836], ["B", 0.2055, 0.5253, 0.8677], ["O", 0.3517, 0.1782, 0.7228], ["B", 0.8805, 0.3325, 0.6841], ["B", 0.5142, 0.5625, 0.7268], ["B", 0.5215, 0.8169, 0.7255], ["O", 0.5599, 0.8236, 0.6689], ["B", 0.5473, 0.3468, 0.6511], ["N", 0.5905, 0.3542, 0.7122], ["N", 0.7834, 0.101, 0.9603], ["B", 0.7756, 0.0164, 0.7294], ["O", 0.2415, 0.9461, 0.7434], ["B", 0.3454, 0.1863, 0.6284], ["N", 0.4006, 0.3026, 0.7912], ["N", 0.1811, 0.023, 0.9287], ["B", 0.5205, 0.8721, 0.9141], ["B", 0.2532, 0.3994, 0.7231], ["O", 0.898, 0.227, 0.8366], ["B", 0.8123, 0.5219, 0.6686], ["B", 0.3304, 0.4671, 0.9498], ["B", 0.9188, 0.6655, 0.7763], ["N", 0.4739, 0.7307, 0.9227], ["O", 0.233, 0.9886, 0.8006], ["N", 0.3562, 0.7538, 0.6425], ["O", 0.4056, 0.5535, 0.6447], ["N", 0.198, 0.1103, 0.6332], ["N", 0.5351, 0.1623, 0.7849], ["N", 0.2771, 0.4081, 0.7964], ["B", 0.2031, 0.927, 0.8555], ["N", 0.2231, 0.5156, 0.7198], ["B", 0.0824, 0.509, 0.7141], ["N", 0.2243, 0.9367, 0.8842], ["B", 0.7035, 0.8984, 0.673], ["O", 0.8828, 0.4537, 0.6723], ["B", 0.256, 0.2656, 0.7972], ["N", 0.7601, 0.3727, 0.9066], ["O", 0.7981, 0.6676, 0.7838], ["B", 0.2449, 0.0665, 0.7339], ["N", 0.2073, 0.328, 0.6522], ["B", 0.7792, 0.4192, 0.7824], ["B", 0.882, 0.5275, 0.8628], ["N", 0.9131, 0.1097, 0.7298], ["N", 0.525, 0.0245, 0.6522], ["B", 0.634, 0.9963, 0.9546], ["N", 0.8381, 0.3818, 0.8594], ["N", 0.7641, 0.0431, 0.6647], ["N", 0.9196, 0.5387, 0.7815], ["N", 0.32, 0.6083, 0.8814], ["B", 0.0428, 0.0154, 0.6316], ["B", 0.2726, 0.7335, 0.6178], ["N", 0.0788, 0.054, 0.8874], ["N", 0.6507, 0.9986, 0.9225], ["O", 0.0208, 0.7852, 0.7644], ["N", 0.9416, 0.5811, 0.9325], ["B", 0.3155, 0.6061, 0.6488], ["B", 0.3636, 0.6051, 0.908], ["B", 0.6126, 0.268, 0.6912], ["B", 0.7438, 0.2935, 0.8817], ["B", 0.3381, 0.8721, 0.7048], ["B", 0.8001, 0.9007, 0.8334], ["N", 0.9207, 0.1225, 0.9164], ["O", 0.6556, 0.1547, 0.8823], ["O", 0.256, 0.8656, 0.8384], ["N", 0.9605, 0.9168, 0.6112], ["B", 0.4223, 0.4439, 0.7954], ["N", 0.5034, 0.2251, 0.6698], ["B", 0.4422, 0.3165, 0.7186], ["N", 0.0025, 0.0832, 0.6526], ["B", 0.1131, 0.3804, 0.6588], ["B", 0.578, 0.0834, 0.9068], ["O", 0.7766, 0.8399, 0.6857]]}, "structure_after_r2scan": {"lattice_angstrom": [[9.567, 5.524, 0.0], [-9.567, 5.524, 0.0], [0.0, 0.0, 49.149]], "sites_fractional": [["Ga", 0.9845, 0.4817, 0.5708], ["Ga", 0.1677, 0.827, 0.5718], ["Ga", 0.0038, 0.9962, 0.5727], ["Ga", 0.1714, 0.3257, 0.567], ["Ga", 0.3247, 0.6625, 0.5713], ["Ga", 0.3521, 0.1581, 0.5748], ["Ga", 0.503, 0.4941, 0.5686], ["Ga", 0.6711, 0.8214, 0.5698], ["Ga", 0.5035, 0.9973, 0.5693], ["Ga", 0.6857, 0.3298, 0.5714], ["Ga", 0.8266, 0.6696, 0.5707], ["Ga", 0.8313, 0.1781, 0.5712], ["N", 0.155, 0.6544, 0.5577], ["N", 0.3342, 0.9929, 0.5573], ["N", 0.1781, 0.1608, 0.5602], ["N", 0.3355, 0.4979, 0.5595], ["N", 0.5012, 0.8256, 0.5596], ["N", 0.51, 0.3305, 0.5596], ["N", 0.6584, 0.6575, 0.554], ["N", 0.8334, 0.0018, 0.5603], ["N", 0.6647, 0.1609, 0.555], ["N", 0.833, 0.5079, 0.5575], ["N", 0.0016, 0.831, 0.5585], ["N", 0.0086, 0.3281, 0.5567], ["Ga", 0.164, 0.6654, 0.5183], ["Ga", 0.3331, 0.9994, 0.5182], ["Ga", 0.1683, 0.1639, 0.5187], ["Ga", 0.3344, 0.5012, 0.5178], ["Ga", 0.5006, 0.8327, 0.5186], ["Ga", 0.5017, 0.332, 0.5187], ["Ga", 0.6663, 0.6659, 0.5159], ["Ga", 0.8334, 0.0011, 0.5191], ["Ga", 0.6663, 0.1663, 0.5167], ["Ga", 0.833, 0.5015, 0.518], ["Ga", 0.0006, 0.8326, 0.5187], ["Ga", 0.0002, 0.333, 0.5171], ["N", 0.0, 0.5, 0.505], ["N", 0.1667, 0.8333, 0.505], ["N", 0.0, 0.0, 0.505], ["N", 0.1667, 0.3333, 0.505], ["N", 0.3333, 0.6667, 0.505], ["N", 0.3333, 0.1667, 0.505], ["N", 0.5, 0.5, 0.505], ["N", 0.6667, 0.8333, 0.505], ["N", 0.5, 0.0, 0.505], ["N", 0.6667, 0.3333, 0.505], ["N", 0.8333, 0.6667, 0.505], ["N", 0.8333, 0.1667, 0.505], ["Ga", 0.0, 0.5, 0.4652], ["Ga", 0.1667, 0.8333, 0.4652], ["Ga", 0.0, 0.0, 0.4652], ["Ga", 0.1667, 0.3333, 0.4652], ["Ga", 0.3333, 0.6667, 0.4652], ["Ga", 0.3333, 0.1667, 0.4652], ["Ga", 0.5, 0.5, 0.4652], ["Ga", 0.6667, 0.8333, 0.4652], ["Ga", 0.5, 0.0, 0.4652], ["Ga", 0.6667, 0.3333, 0.4652], ["Ga", 0.8333, 0.6667, 0.4652], ["Ga", 0.8333, 0.1667, 0.4652], ["N", 0.1667, 0.6667, 0.4522], ["N", 0.3333, 1.0, 0.4522], ["N", 0.1667, 0.1667, 0.4522], ["N", 0.3333, 0.5, 0.4522], ["N", 0.5, 0.8333, 0.4522], ["N", 0.5, 0.3333, 0.4522], ["N", 0.6667, 0.6667, 0.4522], ["N", 0.8333, 1.0, 0.4522], ["N", 0.6667, 0.1667, 0.4522], ["N", 0.8333, 0.5, 0.4522], ["N", 0.0, 0.8333, 0.4522], ["N", 1.0, 0.3333, 0.4522], ["Ga", 0.1667, 0.6667, 0.4123], ["Ga", 0.3333, 1.0, 0.4123], ["Ga", 0.1667, 0.1667, 0.4123], ["Ga", 0.3333, 0.5, 0.4123], ["Ga", 0.5, 0.8333, 0.4123], ["Ga", 0.5, 0.3333, 0.4123], ["Ga", 0.6667, 0.6667, 0.4123], ["Ga", 0.8333, 1.0, 0.4123], ["Ga", 0.6667, 0.1667, 0.4123], ["Ga", 0.8333, 0.5, 0.4123], ["Ga", 0.0, 0.8333, 0.4123], ["Ga", 1.0, 0.3333, 0.4123], ["N", 0.0, 0.5, 0.3993], ["N", 0.1667, 0.8333, 0.3993], ["N", 0.0, 0.0, 0.3993], ["N", 0.1667, 0.3333, 0.3993], ["N", 0.3333, 0.6667, 0.3993], ["N", 0.3333, 0.1667, 0.3993], ["N", 0.5, 0.5, 0.3993], ["N", 0.6667, 0.8333, 0.3993], ["N", 0.5, 0.0, 0.3993], ["N", 0.6667, 0.3333, 0.3993], ["N", 0.8333, 0.6667, 0.3993], ["N", 0.8333, 0.1667, 0.3993], ["Ga", 0.0, 0.5, 0.3595], ["Ga", 0.1667, 0.8333, 0.3595], ["Ga", 0.0, 0.0, 0.3595], ["Ga", 0.1667, 0.3333, 0.3595], ["Ga", 0.3333, 0.6667, 0.3595], ["Ga", 0.3333, 0.1667, 0.3595], ["Ga", 0.5, 0.5, 0.3595], ["Ga", 0.6667, 0.8333, 0.3595], ["Ga", 0.5, 0.0, 0.3595], ["Ga", 0.6667, 0.3333, 0.3595], ["Ga", 0.8333, 0.6667, 0.3595], ["Ga", 0.8333, 0.1667, 0.3595], ["N", 0.1667, 0.6667, 0.3465], ["N", 0.3333, 1.0, 0.3465], ["N", 0.1667, 0.1667, 0.3465], ["N", 0.3333, 0.5, 0.3465], ["N", 0.5, 0.8333, 0.3465], ["N", 0.5, 0.3333, 0.3465], ["N", 0.6667, 0.6667, 0.3465], ["N", 0.8333, 1.0, 0.3465], ["N", 0.6667, 0.1667, 0.3465], ["N", 0.8333, 0.5, 0.3465], ["N", 0.0, 0.8333, 0.3465], ["N", 1.0, 0.3333, 0.3465], ["H", 0.3333, 1.0, 0.3257], ["H", 0.1667, 0.1667, 0.3257], ["H", 0.3333, 0.5, 0.3257], ["H", 0.5, 0.8333, 0.3257], ["H", 0.6667, 0.6667, 0.3257], ["H", 0.6667, 0.1667, 0.3257], ["H", 0.8333, 0.5, 0.3257], ["H", 0.0, 0.8333, 0.3257], ["H", 1.0, 0.3333, 0.3257], ["Ga", 0.9984, 0.499, 0.0075], ["Ga", 0.1795, 0.8285, 0.9996], ["Ga", 0.0022, 0.0014, 0.0055], ["Ga", 0.1731, 0.3425, 0.9996], ["Ga", 0.3364, 0.6745, 0.9963], ["Ga", 0.3374, 0.1704, 0.9997], ["Ga", 0.491, 0.5175, 0.9975], ["Ga", 0.6656, 0.836, 0.9989], ["Ga", 0.502, 0.0103, 0.0012], ["Ga", 0.6681, 0.3417, 0.9946], ["Ga", 0.8329, 0.6692, 0.0022], ["Ga", 0.8297, 0.1682, 0.9985], ["N", 0.1652, 0.661, 0.0155], ["N", 0.3318, 0.0022, 0.0142], ["N", 0.1688, 0.1711, 0.0121], ["N", 0.3289, 0.5063, 0.015], ["N", 0.5007, 0.8395, 0.0124], ["N", 0.502, 0.3461, 0.0102], ["N", 0.6662, 0.6705, 0.0128], ["N", 0.8344, 0.0006, 0.0127], ["N", 0.6717, 0.18, 0.0136], ["N", 0.831, 0.4997, 0.0138], ["N", 0.009, 0.8363, 0.0123], ["N", 0.9996, 0.3305, 0.0123], ["Ga", 0.1688, 0.6671, 0.0541], ["Ga", 0.3335, 0.0004, 0.053], ["Ga", 0.1691, 0.169, 0.0529], ["Ga", 0.3334, 0.5016, 0.0531], ["Ga", 0.499, 0.8334, 0.052], ["Ga", 0.502, 0.3367, 0.0509], ["Ga", 0.6647, 0.6665, 0.0524], ["Ga", 0.8312, 0.9995, 0.0529], ["Ga", 0.6674, 0.1696, 0.0523], ["Ga", 0.8303, 0.4981, 0.0534], ["Ga", 0.0022, 0.8327, 0.053], ["Ga", 1.0, 0.3309, 0.0529], ["N", 0.0, 0.5, 0.0659], ["N", 0.1667, 0.8333, 0.0659], ["N", 0.0, 0.0, 0.0659], ["N", 0.1667, 0.3333, 0.0659], ["N", 0.3333, 0.6667, 0.0659], ["N", 0.3333, 0.1667, 0.0659], ["N", 0.5, 0.5, 0.0659], ["N", 0.6667, 0.8333, 0.0659], ["N", 0.5, 0.0, 0.0659], ["N", 0.6667, 0.3333, 0.0659], ["N", 0.8333, 0.6667, 0.0659], ["N", 0.8333, 0.1667, 0.0659], ["Ga", 0.0, 0.5, 0.1057], ["Ga", 0.1667, 0.8333, 0.1057], ["Ga", 0.0, 0.0, 0.1057], ["Ga", 0.1667, 0.3333, 0.1057], ["Ga", 0.3333, 0.6667, 0.1057], ["Ga", 0.3333, 0.1667, 0.1057], ["Ga", 0.5, 0.5, 0.1057], ["Ga", 0.6667, 0.8333, 0.1057], ["Ga", 0.5, 0.0, 0.1057], ["Ga", 0.6667, 0.3333, 0.1057], ["Ga", 0.8333, 0.6667, 0.1057], ["Ga", 0.8333, 0.1667, 0.1057], ["N", 0.1667, 0.6667, 0.1187], ["N", 0.3333, 1.0, 0.1187], ["N", 0.1667, 0.1667, 0.1187], ["N", 0.3333, 0.5, 0.1187], ["N", 0.5, 0.8333, 0.1187], ["N", 0.5, 0.3333, 0.1187], ["N", 0.6667, 0.6667, 0.1187], ["N", 0.8333, 1.0, 0.1187], ["N", 0.6667, 0.1667, 0.1187], ["N", 0.8333, 0.5, 0.1187], ["N", 0.0, 0.8333, 0.1187], ["N", 1.0, 0.3333, 0.1187], ["Ga", 0.1667, 0.6667, 0.1585], ["Ga", 0.3333, 1.0, 0.1585], ["Ga", 0.1667, 0.1667, 0.1585], ["Ga", 0.3333, 0.5, 0.1585], ["Ga", 0.5, 0.8333, 0.1585], ["Ga", 0.5, 0.3333, 0.1585], ["Ga", 0.6667, 0.6667, 0.1585], ["Ga", 0.8333, 1.0, 0.1585], ["Ga", 0.6667, 0.1667, 0.1585], ["Ga", 0.8333, 0.5, 0.1585], ["Ga", 0.0, 0.8333, 0.1585], ["Ga", 1.0, 0.3333, 0.1585], ["N", 0.0, 0.5, 0.1716], ["N", 0.1667, 0.8333, 0.1716], ["N", 0.0, 0.0, 0.1716], ["N", 0.1667, 0.3333, 0.1716], ["N", 0.3333, 0.6667, 0.1716], ["N", 0.3333, 0.1667, 0.1716], ["N", 0.5, 0.5, 0.1716], ["N", 0.6667, 0.8333, 0.1716], ["N", 0.5, 0.0, 0.1716], ["N", 0.6667, 0.3333, 0.1716], ["N", 0.8333, 0.6667, 0.1716], ["N", 0.8333, 0.1667, 0.1716], ["Ga", 0.0, 0.5, 0.2114], ["Ga", 0.1667, 0.8333, 0.2114], ["Ga", 0.0, 0.0, 0.2114], ["Ga", 0.1667, 0.3333, 0.2114], ["Ga", 0.3333, 0.6667, 0.2114], ["Ga", 0.3333, 0.1667, 0.2114], ["Ga", 0.5, 0.5, 0.2114], ["Ga", 0.6667, 0.8333, 0.2114], ["Ga", 0.5, 0.0, 0.2114], ["Ga", 0.6667, 0.3333, 0.2114], ["Ga", 0.8333, 0.6667, 0.2114], ["Ga", 0.8333, 0.1667, 0.2114], ["N", 0.1667, 0.6667, 0.2244], ["N", 0.3333, 1.0, 0.2244], ["N", 0.1667, 0.1667, 0.2244], ["N", 0.3333, 0.5, 0.2244], ["N", 0.5, 0.8333, 0.2244], ["N", 0.5, 0.3333, 0.2244], ["N", 0.6667, 0.6667, 0.2244], ["N", 0.8333, 1.0, 0.2244], ["N", 0.6667, 0.1667, 0.2244], ["N", 0.8333, 0.5, 0.2244], ["N", 0.0, 0.8333, 0.2244], ["N", 1.0, 0.3333, 0.2244], ["H", 0.3333, 1.0, 0.2451], ["H", 0.1667, 0.1667, 0.2451], ["H", 0.3333, 0.5, 0.2451], ["H", 0.5, 0.8333, 0.2451], ["H", 0.6667, 0.6667, 0.2451], ["H", 0.6667, 0.1667, 0.2451], ["H", 0.8333, 0.5, 0.2451], ["H", 0.0, 0.8333, 0.2451], ["H", 1.0, 0.3333, 0.2451], ["N", 0.4196, 0.5179, 0.7187], ["O", 0.9572, 0.6229, 0.8898], ["N", 0.841, 0.0675, 0.8101], ["B", 0.7214, 0.6697, 0.6311], ["N", 0.9841, 0.3646, 0.6612], ["B", 0.9255, 0.2162, 0.6573], ["O", 0.2056, 0.2387, 0.8101], ["B", 0.2447, 0.0779, 0.9452], ["N", 0.7146, 0.4073, 0.9564], ["B", 0.5245, 0.7273, 0.9498], ["B", 0.4951, 0.938, 0.6548], ["O", 0.6664, 0.6778, 0.7269], ["N", 0.7619, 0.8272, 0.8281], ["B", 0.8227, 0.826, 0.6719], ["O", 0.2214, 0.8491, 0.6078], ["B", 0.0651, 0.0662, 0.8597], ["N", 0.196, 0.7648, 0.9169], ["N", 0.439, 0.4057, 0.6304], ["O", 0.2057, 0.5994, 0.6594], ["O", 0.119, 0.5169, 0.7871], ["N", 0.685, 0.1242, 0.7841], ["B", 0.6442, 0.7865, 0.8078], ["O", 0.5457, 0.0448, 0.6048], ["N", 0.1713, 0.0589, 0.844], ["N", 0.1511, 0.3605, 0.7223], ["N", 0.8524, 0.6628, 0.8486], ["N", 0.4984, 0.765, 0.7282], ["N", 0.3534, 0.1567, 0.9619], ["N", 0.7328, 0.3101, 0.6816], ["B", 0.2595, 0.5814, 0.7936], ["B", 0.7104, 0.0286, 0.7979], ["N", 0.0831, 0.7148, 0.7063], ["B", 0.5464, 0.1071, 0.7858], ["B", 0.3599, 0.7404, 0.7213], ["N", 0.8574, 0.4012, 0.7796], ["B", 0.9201, 0.1698, 0.8311], ["B", 0.4528, 0.15, 0.6692], ["N", 0.5963, 0.8825, 0.8011], ["O", 0.6464, 0.8204, 0.962], ["B", 0.5666, 0.3722, 0.7836], ["B", 0.0502, 0.6709, 0.9144], ["N", 0.5342, 0.2019, 0.925], ["N", 0.7769, 0.8037, 0.6436], ["B", 0.238, 0.7717, 0.9437], ["N", 0.1264, 0.124, 0.7376], ["O", 0.2875, 0.5109, 0.9241], ["B", 0.0154, 0.3498, 0.7181], ["N", 0.4311, 0.5968, 0.9653], ["N", 0.4242, 0.179, 0.6123], ["B", 0.1417, 0.0066, 0.7497], ["N", 0.4313, 0.9749, 0.7942], ["N", 0.9559, 0.0803, 0.8475], ["N", 0.6966, 0.5466, 0.6459], ["B", 0.8407, 0.5476, 0.9538], ["B", 0.7103, 0.5856, 0.7195], ["N", 0.0834, 0.5141, 0.8549], ["B", 0.222, 0.1278, 0.8182], ["B", 0.9764, 0.05, 0.9069], ["B", 0.7979, 0.0651, 0.9377], ["B", 0.2967, 0.8875, 0.8987], ["B", 0.8479, 0.851, 0.6185], ["B", 0.4534, 0.8536, 0.7969], ["N", 0.6002, 0.6549, 0.7946], ["B", 0.1542, 0.2613, 0.6418], ["O", 0.8366, 0.3302, 0.5935], ["B", 0.9489, 0.7002, 0.7039], ["O", 0.2052, 0.3704, 0.9633], ["N", 0.3536, 0.0561, 0.6868], ["O", 0.3355, 0.7242, 0.7965], ["O", 0.8651, 0.6647, 0.9666], ["B", 0.1485, 0.9886, 0.9002], ["N", 0.879, 0.7357, 0.6797], ["B", 0.3674, 0.4814, 0.6408], ["B", 0.3344, 0.9927, 0.8105], ["O", 0.8484, 0.6267, 0.7236], ["B", 0.9488, 0.4053, 0.8504], ["B", 0.5024, 0.1137, 0.6215], ["O", 0.2804, 0.6668, 0.6065], ["N", 0.444, 0.9592, 0.9033], ["N", 0.5266, 0.0698, 0.9652], ["B", 0.7321, 0.2719, 0.7821], ["B", 0.4667, 0.1356, 0.9509], ["B", 0.6575, 0.3361, 0.9303], ["B", 0.073, 0.2127, 0.7305], ["N", 0.7579, 0.7201, 0.602], ["N", 0.3938, 0.8852, 0.7179], ["N", 0.6965, 0.5065, 0.7787], ["B", 0.7146, 0.6415, 0.7836], ["N", 0.9866, 0.452, 0.7069], ["B", 0.867, 0.5171, 0.909], ["B", 0.6901, 0.1868, 0.6658], ["B", 0.8051, 0.7384, 0.8386], ["N", 0.2632, 0.7768, 0.9696], ["N", 0.6632, 0.0335, 0.7243], ["B", 0.0033, 0.5228, 0.7814], ["B", 0.2028, 0.5732, 0.8682], ["O", 0.3706, 0.2766, 0.7171], ["B", 0.8987, 0.4172, 0.6801], ["B", 0.5334, 0.6587, 0.7245], ["B", 0.5385, 0.9112, 0.7241], ["O", 0.5788, 0.9025, 0.6697], ["B", 0.5601, 0.419, 0.6475], ["N", 0.6114, 0.4504, 0.7077], ["N", 0.7892, 0.1371, 0.9622], ["B", 0.7949, 0.109, 0.727], ["O", 0.2834, 0.0617, 0.7433], ["B", 0.3549, 0.2519, 0.6242], ["N", 0.4478, 0.3914, 0.7883], ["N", 0.1555, 0.9875, 0.9288], ["B", 0.526, 0.9037, 0.9168], ["B", 0.2738, 0.4934, 0.7198], ["O", 0.9153, 0.2845, 0.8367], ["B", 0.8277, 0.6039, 0.6644], ["B", 0.3049, 0.488, 0.9506], ["B", 0.9647, 0.761, 0.7725], ["N", 0.4738, 0.7568, 0.9243], ["O", 0.2959, 0.0878, 0.8021], ["N", 0.3771, 0.8226, 0.643], ["O", 0.4307, 0.6229, 0.646], ["N", 0.2065, 0.1848, 0.6267], ["N", 0.5881, 0.2552, 0.7828], ["N", 0.3233, 0.4958, 0.7953], ["B", 0.2324, 0.9771, 0.8542], ["N", 0.2417, 0.6088, 0.7177], ["B", 0.1026, 0.5973, 0.7103], ["N", 0.2239, 0.9435, 0.8827], ["B", 0.7226, 0.9819, 0.6726], ["O", 0.9006, 0.5373, 0.6673], ["B", 0.307, 0.3547, 0.7973], ["N", 0.7351, 0.4035, 0.9053], ["O", 0.8417, 0.7596, 0.779], ["B", 0.273, 0.1696, 0.7311], ["N", 0.2197, 0.4038, 0.6456], ["B", 0.8272, 0.5129, 0.7774], ["B", 0.8808, 0.5703, 0.8619], ["N", 0.9339, 0.2008, 0.727], ["N", 0.5381, 0.0977, 0.652], ["B", 0.6481, 0.0788, 0.9526], ["N", 0.8255, 0.4202, 0.8593], ["N", 0.78, 0.1245, 0.6634], ["N", 0.9675, 0.6344, 0.7773], ["N", 0.3201, 0.642, 0.8824], ["B", 0.0524, 0.0834, 0.6281], ["B", 0.2893, 0.7867, 0.6185], ["N", 0.0614, 0.0366, 0.888], ["N", 0.6564, 0.0178, 0.9268], ["O", 0.0699, 0.8858, 0.7628], ["N", 0.9473, 0.5715, 0.933], ["B", 0.3416, 0.6776, 0.65], ["B", 0.3601, 0.6357, 0.9088], ["B", 0.6311, 0.3574, 0.6881], ["B", 0.7208, 0.3309, 0.8796], ["B", 0.3499, 0.9596, 0.7029], ["B", 0.8541, 0.9775, 0.8291], ["N", 0.9078, 0.0588, 0.9264], ["O", 0.6214, 0.1897, 0.8792], ["O", 0.2986, 0.9347, 0.8362], ["N", 0.973, 0.9706, 0.6102], ["B", 0.4682, 0.5323, 0.7919], ["N", 0.5185, 0.3048, 0.6667], ["B", 0.4633, 0.4145, 0.714], ["N", 0.0124, 0.1603, 0.6468], ["B", 0.1311, 0.4568, 0.6561], ["B", 0.5386, 0.1193, 0.9019], ["O", 0.8004, 0.9259, 0.6842]]}, "definitions": "The barrier for holes is the channel's valence edge less the insulator's, and that for electrons is the insulator's conduction edge less the channel's. By our own rule, the glass's valence edge passes over one filled level for every 20 anions, which in oxides usually puts it 0.2 to 0.7 eV under the highest, and with nitrogen can put it further. Its conduction edge passes over up to as many empty levels that are spread over fewer than ten atoms.", "notes_on_the_results": {"why_null": "Most of this design's stacks have no gap, so charge can cross their interfaces and pin the line-up. The mean barriers are left null, as are those of each stack with no gap."}, "run_times": ["r²SCAN and HSE06 on the channel's crystal (4 atoms): 11 s on 16 vCPUs (Intel Xeon).", "melt, quench and vibrations of the glass with PET-MAD, 6 runs (150 atoms): 3,141 to 7,347 s each on 4 vCPUs (AMD EPYC).", "r²SCAN relaxation of the glass in the DFT code, 6 runs (150 atoms): 185 to 853 s each on 16 vCPUs (AMD EPYC, Intel Xeon).", "levels of the glass in the DFT code, once with HSE06 and twice with dielectric-dependent PBE0, 6 runs (150 atoms): 237 to 1,122 s each on 16 vCPUs (AMD EPYC, Intel Xeon).", "melt and quench of the insulator on the channel with PET-MAD, 10 runs (333 atoms): 747 to 1,973 s each on 16 vCPUs (AMD EPYC, Intel Xeon).", "r²SCAN relaxation of the stack in the DFT code, 10 runs (423 atoms): 616 to 1,355 s each on 16 vCPUs (Intel Xeon)."]}